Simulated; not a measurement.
{"formula": "Cs2LiInSb2", "space_group": "Ibam", "property": "Bader charges", "method": {"name": "r²SCAN+rVV10, with Bader's analysis of the density", "program": "our DFT code", "known_error": "In our tests on over 100 crystals, our DFT code's and VASP's mean charges of an element differed by 0.01 e in the median, and by about 0.3 e at most, in perchlorates, where our DFT code's match a calculation with all the electrons."}, "notes": ["A Bader charge is not an oxidation state: in a salt it's usually smaller, and in an alloy it also counts how the atoms share the space.", "Our own script averages the atoms' charges, and gives any maximum of the density on a bond between two like atoms of a non-metal or metalloid to those atoms.", "The values leave out spin–orbit coupling.", "The remaining notes are on the crystal's structure and ground state.", "Without spin–orbit coupling, a narrow gap in r²SCAN+rVV10 of a compound of Sb, Te, Hg or Tl can be too wide as well as too narrow.", "With spin–orbit coupling a gap in r²SCAN+rVV10 is usually too narrow, so it needn't be nearer the real one than the gap without."], "values": {"mean_charges_e": {"Cs": 0.69, "Li": 0.88, "In": 0.42, "Sb": -1.33}, "mean_basin_volumes_Å3": {"Cs": 41.4, "Li": 4.5, "In": 24.8, "Sb": 52.2}}, "structure": {"cell": {"a": 7.05, "b": 17.342, "c": 7.106}, "sites": [["Cs", "8j", 0.2389, 0.1738, 0], ["Li", "4a", 0, 0, 0.25], ["In", "4b", 0.5, 0, 0.25], ["Sb", "8j", 0.2388, 0.4096, 0]], "relaxed_in": "r²SCAN+rVV10", "starting_structure": "a calculated one from the Alexandria database"}, "ground_state": {"method": "r²SCAN+rVV10", "program": "our DFT code", "energy_above_hull_meV_per_atom": 0, "magnetic_order": "none"}, "run_times": {"this_property": ["Our DFT code, r²SCAN+rVV10 single point with Bader charges (12 atoms, 120 k-points): 37 s on 4 vCPUs (AMD EPYC)."]}}